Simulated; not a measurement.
{"formula": "Ba3CaTiWO9", "space_group": "P6_3mc", "property": "Pockels effect", "method": {"name": "r²SCAN perturbation theory for χ⁽²⁾, the Raman tensors, the Born charges and the vibrations at Γ, in a clamped cell at 0 K and at low optical frequency", "program": "The DFT code, with our own scripts for combining those by Veithen, Gonze and Ghosez's formula", "known_error": "In our tests of χ⁽²⁾, from which the electrons' part follows, on 17 crystals with gaps over 1.5 eV in r²SCAN, a main entry was typically 15% from the one measured with infrared light and at worst 3 times it, in NaNO₂, and small entries were far rougher."}, "notes": ["The electrons' response keeps r²SCAN's own gap, which is about 3.4 eV on its k-mesh, though a mesh can miss the band edges. The electrons' part of r doesn't rest on the vibrations, and is given for its own best directions.", "The values leave out spin–orbit coupling.", "The remaining notes are on the crystal's structure and ground state.", "In a wide-gap oxide of Ti, V, Nb, Ta, Mo or W, the gap in r²SCAN is typically 0 to 15% below the measured edge of absorption, by our tests."], "structure": {"cell": {"a": 5.927, "c": 14.751}, "sites": [["Ba", "2a", 0, 0, 0], ["Ba", "2b", "1/3", "2/3", 0.1365], ["Ba", "2b", "1/3", "2/3", 0.8444], ["Ca", "2a", 0, 0, 0.2436], ["Ti", "2b", "1/3", "2/3", 0.5977], ["W", "2b", "1/3", "2/3", 0.4038], ["O", "6c", 0.1749, 0.8251, 0.6527], ["O", "6c", 0.1781, 0.8219, 0.3379], ["O", "6c", 0.4817, 0.5183, 0.4902]], "relaxed_in": "r²SCAN", "starting_structure": "a calculated one from the Materials Project"}, "values": {"largest_r_pm_per_V": null, "largest_n3r_pm_per_V": null, "largest_n3r_over_the_permittivity_along_the_field_pm_per_V": null, "largest_electrons_part_pm_per_V": 0.38, "refractive_indices_for_light_polarised": {"across c": 2.02, "along c": 1.997}}, "ground_state": {"method": "r²SCAN", "program": "dft", "energy_above_hull_meV_per_atom": 20, "magnetic_order": "none"}, "notes_on_the_results": {"notes": ["No r is given. A vibration at Γ is imaginary, at 75i cm⁻¹, so in r²SCAN the crystal would distort, unless zero-point motion or heat holds it. The ions' response is given only at a minimum. That vibration's kinetic energy is 100% O. Moving the atoms along the vibration at 75i cm⁻¹ would lower the space group to P6_3."]}, "run_times": {"this_property": ["r²SCAN DFPT Raman tensors and χ⁽²⁾ with their ground state (30 atoms, 18 k-points, 50-point k-mesh for the density and further k-points of its own for the field's response): 6.8 min on 16 vCPUs (Intel Xeon).", "r²SCAN DFPT Γ-point phonons, permittivity and Born charges with their ground state (30 atoms, 32 k-points, further k-points of its own for the field's response): 2.1 min on 16 vCPUs (AMD EPYC).", "Together these used 2.4 vCPU-hours."]}}